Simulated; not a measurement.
{"material": "amorphous Zr₉₁La₉ oxide", "nominal_atomic_percent": {"La": 3.05, "O": 66.16, "Zr": 30.8}, "how_its_cells_were_made": "The learned potential PET-MAD-S 1.6 cooled 6 melts of about 100 atoms (starting temperature 3700 to 4300 K) at 82 to 250 K/ps, with its pressure corrected to DFT's, to 45% of their starting temperature, and then to 300 K in a few ps. VASP, in r²SCAN+rVV10 without spin, then relaxed each glass's atoms and volume at 0 K. Springs kept the hot anions from pairing. So fast a quench leaves more disorder than a real glass has, and the composition may really crystallise or unmix.", "cell": "Number 5 of 6. One cell's values scatter about the glass's.", "atoms_in_the_cell": {"La": 4, "O": 66, "Zr": 30}, "structure": {"method": "A learned potential's quench, last relaxed in r²SCAN+rVV10 by our DFT code.", "cubic_cell_side_angstrom": 10.809, "positions_angstrom": {"La": [[5.57, 8.22, 4.22], [3.12, 3.2, 0.21], [0.53, 1.24, 2.21], [6.34, 1.02, 5.3]], "O": [[9.99, 4.74, 8.18], [9.7, 10.6, 0.96], [6.8, 6.37, 5.2], [1.87, 10.08, 2.29], [6.52, 10.08, 7.69], [7.74, 8.22, 0.55], [1.04, 6.28, 6.9], [0.56, 8.27, 0.87], [6.15, 5.86, 0.09], [2.98, 4.24, 6.78], [10.07, 8.26, 6.27], [4.93, 5.54, 7.59], [2.49, 5.83, 9.31], [6.46, 2.64, 8.56], [1.8, 9.05, 4.74], [0.82, 4.69, 0.94], [8.43, 4.73, 0.62], [3.4, 2.08, 8.86], [1.93, 6.59, 2.45], [8.74, 6.06, 6.49], [7.35, 5.12, 8.58], [0.3, 8.56, 8.61], [9.85, 3.29, 6.19], [9.68, 0.99, 3.71], [3.33, 7.86, 0.02], [5.32, 3.31, 1.21], [7.71, 8.95, 5.52], [7.66, 7.83, 3.04], [2.91, 8.03, 7.51], [9.98, 2.5, 0.75], [5.13, 7.78, 6.49], [4.53, 10.1, 5.44], [5.67, 7.72, 8.95], [8.48, 0.99, 6.42], [7.02, 2.7, 3.42], [10.56, 6.28, 10.0], [1.77, 1.25, 4.27], [8.21, 7.94, 8.27], [5.71, 6.05, 2.73], [1.88, 10.53, 10.31], [3.59, 6.68, 4.55], [1.03, 3.26, 9.12], [4.01, 1.0, 0.93], [10.54, 6.6, 3.82], [7.46, 2.27, 0.79], [4.71, 4.18, 9.67], [10.75, 10.66, 6.76], [8.15, 5.14, 3.14], [2.53, 3.75, 2.79], [4.77, 9.93, 9.7], [4.53, 4.2, 4.33], [10.69, 0.84, 9.47], [8.71, 10.21, 9.23], [7.01, 10.72, 0.44], [1.35, 2.16, 6.62], [3.52, 5.47, 0.82], [4.42, 1.41, 3.6], [8.75, 2.92, 9.36], [4.31, 9.48, 2.49], [2.57, 10.46, 7.45], [6.84, 10.71, 3.13], [10.34, 3.37, 3.18], [1.36, 4.28, 4.96], [4.35, 2.05, 6.19], [6.72, 3.59, 6.09], [9.83, 9.06, 3.31]], "Zr": [[1.25, 8.99, 6.72], [10.04, 6.81, 8.0], [3.5, 9.83, 0.52], [4.39, 6.29, 9.81], [1.61, 6.53, 0.2], [7.4, 6.4, 1.51], [3.76, 5.48, 2.82], [6.76, 6.69, 7.33], [6.5, 4.57, 4.32], [6.83, 9.3, 9.7], [8.85, 7.33, 4.79], [0.72, 4.91, 3.18], [2.98, 2.88, 4.89], [3.22, 10.56, 3.88], [0.84, 4.17, 7.06], [8.76, 1.15, 10.39], [5.74, 1.41, 1.86], [4.49, 9.44, 7.57], [4.68, 3.3, 7.76], [8.23, 3.63, 7.47], [3.35, 6.32, 6.5], [10.36, 1.44, 5.52], [0.05, 9.68, 10.23], [8.7, 9.8, 7.08], [6.66, 3.86, 10.31], [8.6, 3.31, 2.24], [0.83, 8.34, 2.99], [8.2, 9.65, 2.13], [1.64, 1.22, 8.43], [10.32, 4.18, 10.19]]}}, "density": {"method": "The volume that VASP's r²SCAN+rVV10 gave after the learned potential's quench.", "known_error": "It was 4% from the measured density (root mean square) in 45 oxide glasses and dense films.", "g_per_cm3": 5.72}, "thermal_conductivity": {"method": "Calculated by the harmonic theory of Allen and Feldman, in r²SCAN+rVV10 without spin, by our plane-wave PAW DFT code. That relaxed the cell's atoms again at its volume, to 0.003 eV/Å, and found its force constants by perturbation theory, at 500 eV and Γ. They were interpolated to 4×4×4 wavevectors, with the long-ranged forces of the Born charges. A mode's diffusivity sums its couplings to the others by the heat flux, and we gave that sum's delta function a Gaussian's standard deviation of 1.1 meV, which is four spacings of the lower half of the modes. The modes have Bose–Einstein statistics, and the structure is frozen at every temperature. Anharmonicity, the long free paths of sound waves, any electrons' heat and a film's interfaces are left out.", "known_error": "It usually reads low, and it failed its check on films. For about 55 bulk oxide glasses at room temperature, it gave a median 0.8 of the measured value, and 0.65 to 1.1 for eight in ten. About a quarter of those were measured as diffusivities, which we multiplied by our own heat capacities. For 19 oxide and nitride films the median was 0.8 too, but that range was 0.5 to 1.6, and it predicted the changes between one laboratory's films no better than assuming none. In–Zn and In–Ga–Zn oxides read 0.45 to 0.75, and no oxide of Hf or Zr could be checked. Other temperatures are nearly unchecked, and the cold values can be much lower still, as Si₃N₄'s was at 100 K.", "at_300_k_w_per_m_k": 1.0, "along_x_y_and_z_at_300_k_w_per_m_k": [1.06, 1.0, 0.952], "by_temperature_w_per_m_k": {"100 K": 0.472, "150 K": 0.681, "200 K": 0.83, "250 K": 0.933, "300 K": 1.0, "400 K": 1.09, "500 K": 1.14, "600 K": 1.16}}, "dielectric_response": {"method": "Perturbation theory in r²SCAN+rVV10 by our DFT code, on a shifted 2×2×2 mesh, with the ions' part from the harmonic modes at Γ. One soft mode can dominate that part in a cell.", "known_error": "These weren't themselves checked against measurements. In 356 oxide cells both constants were a median 2% above those of a method in VASP, whose static constant erred by about 25% against measured oxides. That one was 1.6 to 1.8 times too high for five of nine films with much La or Zr, and only 0.4 to 0.6 of the four highest measured constants, those of Nb₂O₅, SrTa₂O₆, LaLuO₃ and a bismuth borate.", "electronic_dielectric_constant": 4.74, "static_dielectric_constant": 22.5, "mean_born_charges_e": {"La": 4.25, "O": -2.59, "Zr": 5.12}}, "notes_on_the_results": {"remarks": ["2 of the 6 melts showed Bragg peaks at first, and ended amorphous only when cooled again, faster."]}, "run_times": ["r²SCAN+rVV10 relaxation, perturbation theory with a field and Allen–Feldman sums in our DFT code (100 atoms): 568 s on 16 vCPUs (AMD EPYC)."]}